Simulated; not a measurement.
{"formula": "Ti4C3N", "space_group": "Pm-3m", "property": "pair of antisites", "of": {"defect": "C and N on each other's sites", "charge": 0}, "method": {"name": "r²SCAN supercell, relaxed in a fixed cell", "program": "dft", "known_error": "It wasn't checked against measurement; in seven tests a larger cell changed it by up to 0.34 eV, and may change it by more where the two atoms aren't neighbours or leave their sites."}, "notes": ["Two nearby atoms of unlike elements, from among C and N, were exchanged in a supercell of 72 atoms that repeats every 9.6 Å, and all atoms were relaxed in the fixed cell."], "caution": "Some of these results are doubtful; see the notes after them.", "values": {"energy_to_exchange_two_nearby_atoms_eV": 0.05}, "structure": {"cell": {"a": 4.301}, "sites": [["Ti", "1a", 0, 0, 0], ["Ti", "3c", 0, 0.5, 0.5], ["C", "3d", 0.5, 0, 0], ["N", "1b", 0.5, 0.5, 0.5]], "relaxed_in": "r²SCAN", "starting_structure": "an ordered model of a disordered alloy, made by putting other elements into a structure from the Materials Project or the Crystallography Open Database and relaxing it with the learned potential PET-OMat"}, "ground_state": {"method": "r²SCAN", "program": "dft", "energy_above_hull_meV_per_atom": 0, "magnetic_order": "none"}, "notes_on_the_results": {"notes": ["The pair is C–N (3.04 Å), whose exchange takes 0.05 eV.", "The mean distance to the atoms that were nearest to each site goes from 2.15 to 2.16 Å with N on C's site (6 Ti) and from 2.15 to 2.15 Å with C on N's site (6 Ti).", "A learned potential (PET-OMat) gave DFT its first guess, and found no other low minimum by pushing the atoms around this pair, leaving aside any in which it goes back. The relaxation kept any symmetry that the pair has, which may be all that stops its atoms from going back."]}, "run_times": {"this_property": ["The learned potential PET-OMat, relaxations of a supercell with an antisite pair (72 atoms, 1 defect position): 23 s on 16 vCPUs (Intel Xeon).", "r²SCAN relaxation in a fixed cell, 2 runs (72 atoms, 3×3×3 k-mesh, 4 steps): 54 to 55 s each on 16 vCPUs (AMD EPYC).", "r²SCAN single point, 4 runs: from 13 s (8 atoms, 1,944 k-points) to 4.1 min (72 atoms, 6×6×6 k-mesh) on 16 vCPUs (AMD EPYC), summing to 7.2 min.", "r²SCAN single point (8 atoms, 243 k-points): 13 s on 4 vCPUs (AMD EPYC).", "Together these used 2.5 vCPU-hours.", "Its runs, timed or not, include those on the perfect crystal."]}}